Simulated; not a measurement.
{"formula": "Nb2MnFe3", "space_group": "P6_3/mmc", "property": "orbital make-up of the electronic states", "method": {"name": "r²SCAN, with Löwdin's projections of the states", "program": "our DFT code", "known_error": "In our tests on 61 crystals, our DFT code and VASP agreed within 0.05 eV on a centre and 1 point on a share nine times in ten, but another choice of orbitals often changes a share by 10 to 60% of itself, and typically moves a centre by 0.1 eV, or by 0.3 for an early metal's d and 0.7 for a metal's p."}, "notes": ["Our DFT code projects the states on free atoms' orbitals, made orthogonal by Löwdin's method, and our own script averages over energy, so counts and shares are approximate.", "A shell's centre is the mean energy of the middle 80% of its filled states, over all its element's atoms, and its marks are the means around their 10% and 90% points. Its count includes its share of the bonds, so a formally empty shell has one too.", "Energies are from the Fermi level, and states are counted down to −12 eV, or −17 for Nb 4d. A shell may have gaps between its marks, so its centre is a mean and needn't be a level. Weight in a distant band can pull a mark far out, and the centre too.", "Densities of states are of both spins, and are converged to about 5%, except beside narrow peaks and in dips. Those at the Fermi level are averaged over about 0.1 eV, so beside a steep edge they take in its tail.", "The rest of the states lies in shells that aren't named, such as most elements' outer s, or in no orbital, as between the atoms. Most metals' empty p shells aren't projected on, so their neighbours' counts and shares take in part of that weight.", "The remaining notes are on the crystal's structure and ground state.", "r²SCAN puts the magnetic metals Cr, Fe and Co too low in energy beside many of their compounds, so one that has been made can seem unstable, most of all where that element is among its competing phases.", "r²SCAN can give a metal moments that are too large, or that the real one lacks, and can choose the wrong order."], "caution": "The crystal's structure or ground state is in some doubt; see the notes after the results.", "structure": {"cell": {"a": 4.862, "c": 8.062}, "sites": [["Nb", "4f", "1/3", "2/3", 0.0602], ["Mn", "2a", 0, 0, 0], ["Fe", "6h", 0.8302, 0.6604, 0.25]], "relaxed_in": "r²SCAN", "starting_structure": "a calculated one from the Open Quantum Materials Database"}, "values": {"filled_shells": {"Nb 4d": {"electrons_per_atom": 4.4, "centre_eV": -2.27, "lower_mark_eV": -4.6, "upper_mark_eV": -0.5}, "Mn 3d": {"electrons_per_atom": 5.7, "centre_eV": -2.58, "lower_mark_eV": -4.3, "upper_mark_eV": -0.6}, "Fe 3d": {"electrons_per_atom": 6.7, "centre_eV": -2.71, "lower_mark_eV": -4.5, "upper_mark_eV": -0.9}}, "states_at_the_fermi_level_per_eV_per_atom": 0.76, "mean_states_per_eV_per_atom_in_ranges_from_the_fermi_level": {"−1.5 to 0 eV": 1.09, "−0.3 to 0 eV": 0.81, "0 to 0.3 eV": 0.83, "0 to 1.5 eV": 1.06}, "shares_at_the_fermi_level_percent": {"Nb 4d": 38, "Fe 3d": 34, "Mn 3d": 16, "the rest": 12}, "states_at_the_fermi_level_per_eV_per_atom_of_its_element": {"Nb 4d": 0.86, "Mn 3d": 0.71, "Fe 3d": 0.52}}, "ground_state": {"method": "r²SCAN", "program": "our DFT code", "energy_above_hull_meV_per_atom": 36, "magnetic_order": "ferrimagnetic"}, "notes_on_the_results": {"notes": ["Within 1.5 eV of the Fermi level the density of states, per eV and atom and averaged over about 0.1 eV, is highest (1.84) at −1.30 eV. Within 1.5 eV of the Fermi level it is lowest (0.74) at −0.15 eV.", "The remaining notes are on the crystal's structure and ground state.", "In its magnetic order, a distortion shifts atoms by up to 0.05 Å, which is averaged out in the structure that is given."]}, "run_times": {"this_property": ["Our DFT code, r²SCAN single point with density of states (12 atoms, 405 k-points, 2,048-point k-mesh for the density of states, spin-polarised): 69 s on 16 vCPUs (AMD EPYC)."]}}